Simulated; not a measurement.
{"formula": "CsK2ScCl6", "space_group": "R3", "property": "band gap", "method": {"name": "HSE06, without phonons or spin–orbit coupling, but for the values that name the coupling", "program": "dft"}, "notes": ["Coordinates of k are in the reciprocal axes of the conventional cell."], "values": {"band_gap_eV": 5.84, "gap_type": "indirect", "valence_top_at": "zone-boundary point k = (0.5, 0, 0.5)", "conduction_bottom_at": "Γ", "least_direct_gap_eV": 5.87, "least_direct_gap_at": "zone-boundary point k = (0.5, 0, 0.5)", "band_gap_with_spin_orbit_eV": 5.82}, "structure": {"cell": {"a": 7.633, "c": 19.649}, "sites": [["Cs", "3a", 0, 0, 0], ["K", "3a", 0, 0, 0.2017], ["K", "3a", 0, 0, 0.7224], ["Sc", "3a", 0, 0, 0.5174], ["Cl", "9b", 0.0676, 0.3844, 0.1143], ["Cl", "9b", 0.0859, 0.6878, 0.2627]], "relaxed_in": "r²SCAN+rVV10", "starting_structure": "a calculated one from the Alexandria database"}, "ground_state": {"method": "r²SCAN+rVV10", "program": "dft", "energy_above_hull_meV_per_atom": 69, "band_gap_eV": 4.65, "magnetic_order": "none"}, "notes_on_the_results": {"notes": ["The gap with spin–orbit coupling is HSE06's, less the 0.02 eV that the coupling takes from the gap in r²SCAN on this structure."], "on_the_method": {"known_error": "In our tests on ten ionic halides to which it gave 4 to 6 eV, HSE06 was 1.1 to 2.6 eV narrower than the measured band gap."}}, "run_times": {"this_property": ["HSE06 single point with band energies (10 atoms, 16 k-points, bands at 5 k-points): 37 s on 16 vCPUs (Intel Xeon).", "r²SCAN single point, 2 runs (10 atoms): 6 s (3×3×3 k-mesh) and 17 s (5×5×5 k-mesh) on 4 vCPUs (Intel Xeon).", "r²SCAN single point with band energies, 3 runs (10 atoms, 3×3×3 k-mesh): from 22 s (bands at 51 k-points) to 30 s (bands at 60 k-points) on 4 vCPUs (Intel Xeon), summing to 74 s.", "r²SCAN+SOC single point with band energies (10 atoms, 3×3×3 k-mesh, with a search for the band edges over many further k-points): 34 s on 16 vCPUs (Intel Xeon).", "Together these used 25 vCPU-minutes.", "Of these, the runs added for a study of the band edges with spin–orbit coupling (methods run: r²SCAN, r²SCAN+SOC) used 16 vCPU-minutes.", "A calculation may also rest on runs that weren't added for it."]}}